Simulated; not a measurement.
{"formula": "YbIn", "space_group": "Pm-3m", "property": "Bader charges", "method": {"name": "r²SCAN, with Bader's analysis of the density", "program": "our DFT code", "known_error": "In our tests on over 100 crystals, our DFT code's and VASP's mean charges of an element differed by 0.01 e in the median, and by about 0.3 e at most, in perchlorates, where our DFT code's match a calculation with all the electrons."}, "notes": ["A Bader charge is not an oxidation state: in a salt it's usually smaller, and in an alloy it also counts how the atoms share the space.", "Our own script averages the atoms' charges, and gives any maximum of the density on a bond between two like atoms of a non-metal or metalloid to those atoms.", "Electrons between the atoms, as in an electride, count as an atom's unless the density has a maximum there.", "The values leave out spin–orbit coupling.", "The remaining notes are on the crystal's structure and ground state.", "r²SCAN binds trivalent Yb too weakly, by about 0.6 eV for each Yb atom beyond its usual error, and divalent YbCl₂ by 0.4, in our tests against measurement. It also puts Yb's filled 4f levels too high, which narrows the gap of a compound of divalent Yb or closes it."], "caution": "The crystal's structure or ground state is in some doubt; see the notes after the results.", "values": {"mean_charges_e": {"Yb": 1.23, "In": -1.23}, "mean_basin_volumes_Å3": {"Yb": 18.8, "In": 34.9}}, "structure": {"cell": {"a": 3.772}, "sites": [["Yb", "1a", 0, 0, 0], ["In", "1b", 0.5, 0.5, 0.5]], "relaxed_in": "r²SCAN", "starting_structure": "a measured one from the Crystallography Open Database"}, "ground_state": {"method": "r²SCAN", "program": "our DFT code", "energy_above_hull_meV_per_atom": 0, "magnetic_order": "none"}, "notes_on_the_results": {"notes": ["The remaining notes are on the crystal's structure and ground state.", "One compound that might be among its lowest competing phases, Yb₂₈In₁₁ (structure by analogy, space group Imm2, with 39 atoms in its primitive cell), went uncalculated, so the energy above the hull may be too low.", "Spin–orbit coupling takes the ground state's density of states at the Fermi level from 0.77 to 1.99 per eV per atom. So large a change may come from a sharp peak, and is then unreliable."]}, "run_times": {"this_property": ["Our DFT code, r²SCAN single point with Bader charges (2 atoms, 4,000 k-points): 7 s on 4 vCPUs (AMD EPYC)."]}}